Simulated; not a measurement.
{"formula": "C14H8N2O8", "space_group": "P-1", "property": "spin–orbit splittings at the band edges", "method": {"name": "r²SCAN with spin–orbit coupling", "program": "dft", "known_error": "In our tests on 11 semiconductors with no atom heavier than tellurium, r²SCAN's split-off energies were typically 5% under the measured ones (in Carrier and Wei, arXiv:cond-mat/0403409), while its gaps are usually too narrow, and its spin splittings have had only one test against measurement (Sakano et al., arXiv:1205.3005)."}, "notes": ["The bands, and so the gap, were made self-consistent with spin–orbit coupling, with no atom moved.", "The crystal has an inversion, which with time reversal keeps every level twofold, so no band's spins are split.", "Coordinates of k are in the reciprocal axes of the conventional cell.", "The remaining notes are on the crystal's structure and ground state.", "In a crystal of molecules, the gap in r²SCAN+rVV10 was typically 35 to 45% narrower than by G₀W₀ in our tests."], "structure": {"cell": {"a": 5.089, "b": 5.082, "c": 12.203, "alpha": 90.08, "beta": 98.58, "gamma": 96.98}, "sites": [["C", "2i", 0.0185, 0.1015, 0.3982], ["C", "2i", 0.0792, 0.1665, 0.2853], ["C", "2i", 0.1523, 0.7882, 0.5414], ["C", "2i", 0.1649, 0.8974, 0.4378], ["C", "2i", 0.1913, 0.7929, 0.0816], ["C", "2i", 0.3231, 0.8287, 0.3511], ["C", "2i", 0.3698, 0.9912, 0.1612], ["H", "2i", 0.2112, 0.5232, 0.9734], ["H", "2i", 0.2676, 0.6309, 0.5727], ["H", "2i", 0.375, 0.1868, 0.1241], ["H", "2i", 0.4279, 0.0636, 0.8248], ["O", "2i", 0.0125, 0.6751, 0.7787], ["O", "2i", 0.0515, 0.2453, 0.9207], ["O", "2i", 0.3271, 0.6717, 0.0188], ["O", "2i", 0.4724, 0.6599, 0.3519], ["N", "2i", 0.2684, 1.0024, 0.2649]], "relaxed_in": "r²SCAN+rVV10", "starting_structure": "a measured one from the Crystallography Open Database"}, "values": {"r²SCAN_gap_without_the_coupling_eV": 2.58, "r²SCAN_gap_with_the_coupling_eV": 2.58, "valence_top_at": "near k = (0.49, 0.04, −0.54)", "conduction_bottom_at": "zone-boundary point k = (−0.5, 0.5, 0.5)", "valence_spin_splitting_meV": 0, "valence_spin_splitting_coefficient_α_eV_Å": 0, "conduction_spin_splitting_meV": 0, "conduction_spin_splitting_coefficient_α_eV_Å": 0}, "ground_state": {"method": "r²SCAN+rVV10", "program": "dft", "energy_above_hull_meV_per_atom": 184, "magnetic_order": "none"}, "notes_on_the_results": {"notes": ["Without the coupling, neither edge is a threefold level that lies clear of the other bands, so no split-off energy is given.", "The remaining notes are on the crystal's structure and ground state.", "Its volume ends 6% smaller than in the measured structure from which it began. The calculation leaves out thermal and zero-point expansion."]}, "run_times": {"this_property": ["r²SCAN single point, 2 runs (32 atoms): 7 s (32 k-points) and 12 s (144 k-points) on 16 vCPUs (Intel Xeon).", "r²SCAN single point with band energies, 2 runs (32 atoms, 32 k-points): 10 s (bands at 36 k-points) and 11 s (bands at 130 k-points) on 16 vCPUs (Intel Xeon).", "r²SCAN+SOC single point with band energies (32 atoms, 32 k-points, with a search for the band edges over many further k-points): 19 s on 16 vCPUs (Intel Xeon).", "Together these used 16 vCPU-minutes."]}}